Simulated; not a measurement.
{"formula": "Rb2CrU2Se6", "space_group": "C2/m", "property": "relaxed structure and formation energy", "method": {"name": "r²SCAN+rVV10", "program": "dft", "known_error": "On compounds of Pa to Cm in our tests, with or without rVV10, it missed over 50 measured formation enthalpies by 0.07 to 0.08 eV per atom and 147 volumes by 2.2% on average. Its competing phases and elements may have used any of our builds. Put on one zero, their energies agreed within 0.13 meV per atom in nine of ten, but about one magnetic run in fifty ended in another state."}, "notes": ["A learned potential took the relaxation's first steps, and DFT finished it. No distortion of lower symmetry was looked for, except any that an order of spins or orbitals brings, so the crystal may be unstable against one.", "The values with spin–orbit coupling rest on a further run, with no atom moved and the spins started along c. All the others leave it out. With Pa to Cm we haven't tested the coupling's effect on the formation energy against measurement, and it can differ much between functionals and between programs.", "The hull is built from a list of measured and predicted phases of these elements, in the same method. Most of those were relaxed by a learned potential and then loosely by DFT, which in a few left the potential's cell as it was.", "In our tests the cohesive energies of 22 transition metals missed by 0.4 eV per atom on average, and a compound carries its elements' errors in proportion.", "In our tests the cohesive energies of Th to Cm missed by up to 1 eV per atom.", "A label such as Se1 counts that element's sites, in the structure's order.", "The formation energy is relative to bcc Rb, antiferromagnetic bcc Cr, α-U and trigonal Se.", "Our list of phases has no other structure of this formula, so none was compared.", "A partly filled 5f shell has several states in r²SCAN, and a calculation can end in one that is up to 0.1 eV per atom above the lowest, with another gap and another ranking of the magnetic orders.", "The moments on uranium are the spins alone, without the orbital moment, which opposes the spin and is usually as large or larger. The real moments on uranium, and their order, may be quite different, or they may vanish.", "Uranium has no stable isotope, so this crystal is radioactive.", "Its two gaps alone don't show whether spin–orbit coupling has inverted the bands.", "r²SCAN+rVV10 can choose the wrong magnetic order, or give one to a crystal that really has none."], "values": {"formation_energy_eV_per_atom": -1.39, "energy_above_hull_meV_per_atom": 48, "cohesive_energy_eV_per_atom": 4.45, "band_gap_eV": 0.07, "gap_is_direct": false, "least_direct_gap_eV": 0.1, "density_g_per_cm3": 5.65, "volume_Å3_per_atom": 31.31, "magnetic_order": "ferromagnetic", "kind_of_order_is_decided_in_this_method": true, "net_moment_μB_per_formula_unit": 8.0, "formation_energy_with_spin_orbit_eV_per_atom": -1.388, "band_gap_with_spin_orbit_eV": 0.08, "dimensions_of_bonding": 3, "is_polar": false, "nearest_neighbours_Å": {"Cr–Se": 2.64, "U–Se": 2.86, "Rb–Se": 3.4}, "neighbours": {"Rb": "6 Se (2 at 3.40, 2 at 3.42 and 2 at 3.47 Å)", "Cr": "6 Se (4 at 2.64 and 2 at 2.65 Å) [CrSe₆ octahedron]", "U": "6 Se (2 at 2.86, 2 at 2.87 and 2 at 2.90 Å) [USe₆ octahedron, angles 80 to 95°]", "Se1": "1 Cr at 2.65 Å, 2 U at 2.87 Å and 2 Rb at 3.40 Å", "Se2": "1 Cr at 2.64 Å, 2 U at 2.86 and 2.90 Å and 2 Rb at 3.42 and 3.47 Å"}, "lowest_mixture_of_other_formulas": [{"formula": "Rb2U3Se6", "space_group": "C2/m", "share_of_atoms": 0.5, "formation_energy_eV_per_atom": -1.615, "structure_is_from": "Alexandria"}, {"formula": "RbCr3Se5", "space_group": "C2/m", "share_of_atoms": 0.273, "formation_energy_eV_per_atom": -1.002, "structure_is_by_analogy": true}, {"formula": "Rb2U2Se5", "space_group": "Cmce", "share_of_atoms": 0.136, "formation_energy_eV_per_atom": -1.573, "structure_is_from": "Alexandria"}, {"formula": "Rb2USe3", "space_group": "C2/m", "share_of_atoms": 0.091, "formation_energy_eV_per_atom": -1.571, "structure_is_by_analogy": true}], "energy_above_that_mixture_meV_per_atom": 48}, "structure": {"cell": {"a": 7.124, "b": 12.028, "c": 8.406, "beta": 107}, "sites": [["Rb", "4g", 0, 0.1727, 0], ["Cr", "2c", 0, 0, 0.5], ["U", "4h", 0, 0.3326, 0.5], ["Se", "4i", 0.2418, 0, 0.3133], ["Se", "8j", 0.2208, 0.1538, 0.6904]], "relaxed_in": "r²SCAN+rVV10", "before_relaxation": {"source": "a calculated one from the Alexandria database", "space_group": "C2/m", "cell": {"a": 7.052, "b": 12.165, "c": 8.547, "beta": 106.12}, "sites": [["Rb", "4g", 0, 0.1675, 0], ["Cr", "2c", 0, 0, 0.5], ["U", "4h", 0, 0.3325, 0.5], ["Se", "4i", 0.2518, 0, 0.3176], ["Se", "8j", 0.2263, 0.1607, 0.6884]]}}, "notes_on_the_results": {"notes": ["Through its 6 Se, Cr shares edges with 6 U. Through its 6 Se, U shares edges with 3 Cr and 3 U. That count leaves out Rb.", "The band gap is indirect, from the zone-boundary point k = (0, 1, 0) to the zone-boundary point k = (0.5, 0.5, −0.5). Both edges of the gap belong to the majority spin. The least direct gap within one spin lies at the zone-boundary point k = (0.5, 0.5, −0.5). r²SCAN puts the filled 5f levels of uranium too high and the empty ones too low, so the real gap may be much wider than r²SCAN's. Here k is in the reciprocal axes of the conventional cell."]}, "run_times": {"relaxation_and_ground_state": ["The learned potential PET-OMat, first guess at the structure, which DFT may not use (11 atoms): 9 s on 4 vCPUs (Intel Xeon).", "r²SCAN+rVV10 single point (11 atoms, 30 k-points, spin-polarised): 3.5 min on 4 vCPUs (Intel Xeon).", "r²SCAN+rVV10 single point, 17 runs (spin-polarised): from 75 s (11 atoms, 96 k-points, light settings) to 33 min (22 atoms, 64 k-points) on 16 vCPUs, summing to 1.8 h.", "r²SCAN+rVV10 single point, 4 runs (44 atoms, spin-polarised): from 37 min (36 k-points, light settings) to 75 min (80 k-points) on 32 vCPUs (Intel Xeon), summing to 3.4 h.", "r²SCAN+rVV10 relaxation, 2 runs (11 atoms, spin-polarised): 7.7 min (108 k-points, 7 steps) and 9.4 min (240 k-points, 6 steps) on 16 vCPUs (Intel Xeon).", "r²SCAN+rVV10 relaxation, 2 runs (spin-polarised): 30 min (22 atoms, 32 k-points, 7 steps) and 64 min (44 atoms, 16 k-points, 6 steps) on 32 vCPUs (Intel Xeon).", "r²SCAN+rVV10 single point, 3 runs (22 atoms, spin-polarised): from 99 s (48 k-points, light settings) to 3.0 min (160 k-points) on 16 vCPUs (Intel Xeon), summing to 6.9 min.", "r²SCAN+rVV10 single point, with its SCF unconverged, 2 runs (44 atoms, spin-polarised): 30 min (36 k-points, light settings) and 40 min (80 k-points) on 16 vCPUs (Intel Xeon).", "r²SCAN+rVV10 relaxation, with its SCF unconverged, 2 runs (spin-polarised): 6.7 min (22 atoms, 32 k-points) and 14 min (44 atoms, 16 k-points) on 16 vCPUs (Intel Xeon).", "r²SCAN+rVV10 single point with band energies, 4 runs (11 atoms, spin-polarised): from 4.8 min (320 k-points, bands at 30 k-points) to 8.5 min (100 k-points, bands at 17 k-points) on 16 vCPUs (Intel Xeon), summing to 27 min.", "r²SCAN+rVV10+SOC single point with band energies, 2 runs (11 atoms, 100 k-points): 2.6 min (with a search for the band edges over many further k-points) and 3.5 min (bands at 17 k-points) on 16 vCPUs (Intel Xeon).", "Together these used 227 vCPU-hours."]}}